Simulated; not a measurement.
{"formula": "La2Au4ZnSn", "space_group": "P-3m1", "property": "Mössbauer parameters", "of": {"nucleus": "119Sn"}, "method": {"name": "r²SCAN", "program": "dft", "known_error": "In our tests its isomer shifts missed 27 measured ones by 0.12 mm/s on average, and its splittings were typically a quarter off, and too large for tin(II)."}, "notes": ["The parameters are for atoms at rest. Velocities are for the γ ray of 23.87 keV. The splitting has the sign of eQVzz, for the excited level's tabulated quadrupole moment Q of −132 mb (Stone, IAEA, INDC(NDS)-0833, 2021).", "The isomer shift is against CaSnO₃ or SnO₂, from the density at the nucleus by a straight line that is fitted to the measured shifts of 27 sites. How well it ranks similar crystals hasn't been tested.", "Spin–orbit coupling is left out, which can move the gradients at and beside Au and Sn. In our tests it moved some heavy elements' by next to nothing, and Bi's in Bi₂Se₃ by over half."], "structure": {"cell": {"a": 4.721, "c": 9.622}, "sites": [["La", "2d", "1/3", "2/3", 0.2493], ["Au", "2d", "1/3", "2/3", 0.6069], ["Au", "2d", "1/3", "2/3", 0.9275], ["Zn", "1a", 0, 0, 0], ["Sn", "1b", 0, 0, 0.5]], "relaxed_in": "r²SCAN", "starting_structure": "a calculated one from the Open Quantum Materials Database"}, "values": {"sites": {"Sn": {"isomer_shift_mm_per_s": 1.88, "quadrupole_splitting_mm_per_s": 0.64, "Vzz_1e21_V_per_m2": -7.73, "asymmetry": 0, "Vzz_axis": "along c"}}}, "ground_state": {"method": "r²SCAN", "program": "dft", "energy_above_hull_meV_per_atom": 59, "magnetic_order": "none"}, "notes_on_the_results": {"notes": ["By Löwdin's projections, Sn's valence shell holds 1.53 s and 3.16 p electrons, of which the p orbital along the axis of Vzz holds 1.11 electrons, and the two across it 1.03 each on average. These counts move charge from anions to cations, so they compare only between sites with like neighbours, and to about 0.03 electron. In our tests an imbalance of under 0.2 electron followed the gradient poorly. In a few test crystals an s electron was worth about +3.6 mm/s of shift, and a p electron −0.4."]}, "run_times": {"this_property": ["r²SCAN single point with electric field gradients, 2 runs (8 atoms): 12 s (1,125 k-points) and 21 s (2,601 k-points) on 16 vCPUs (AMD EPYC).", "r²SCAN single point (8 atoms, 540 k-points): 26 s on 4 vCPUs (AMD EPYC).", "Together these used 11 vCPU-minutes."]}}